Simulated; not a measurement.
{"formula": "NiInPaS3", "space_group": "Cmcm", "property": "electric field gradients and quadrupole couplings", "method": {"name": "r²SCAN", "program": "our DFT code", "known_error": "In our tests on 74 crystals, 83 quadrupole couplings of various elements lay typically 10% from the measured ones, and within 25% four times in five, though small ones can be far off."}, "notes": ["The gradients are for atoms at rest. Vzz is the tensor's principal value of largest size. A coupling is the size of eQVzz/h, for the isotope's tabulated quadrupole moment Q (Stone, IAEA, INDC(NDS)-0833, 2021). A site's number counts its element's sites in the structure's order.", "Spin–orbit coupling is left out, which can move the gradients at and beside In and Pa. In our tests it moved some heavy elements' by next to nothing, and Bi's in Bi₂Se₃ by over half.", "The gradient at Ni is less sure than the known error says. In our repeats of gradients over 0.3 × 10²¹ V/m² that passed our other checks, our DFT code's and VASP's sizes differed by over a quarter at 17 of 48 sites of Ni and 12 of 44 of Ir, against 4% of all others.", "The remaining notes are on the crystal's structure and ground state.", "Few compounds of Pa have been made, so a missing competing phase is likelier than usual.", "With spin–orbit coupling a gap in r²SCAN is usually too narrow, so it needn't be nearer the real one than the gap without."], "caution": "Some of these results are doubtful; see the notes after them.", "values": {"sites": {"Ni": {"Vzz_1e21_V_per_m2": 1.94, "asymmetry": 0.04, "isotope": "61Ni", "quadrupole_coupling_size_MHz": 7.62, "highest_NQR_line_MHz": 3.81}, "In": {"Vzz_1e21_V_per_m2": 1.64, "asymmetry": 0.43, "Vzz_axis": "along c", "isotope": "115In", "quadrupole_coupling_size_MHz": 30.5, "highest_NQR_line_MHz": 5.01}, "Pa": {"Vzz_1e21_V_per_m2": null}, "S1": {"Vzz_1e21_V_per_m2": -5.08, "asymmetry": 0.98, "isotope": "33S", "quadrupole_coupling_size_MHz": 8.52, "highest_NQR_line_MHz": 4.89}, "S2": {"Vzz_1e21_V_per_m2": 3.77, "asymmetry": 0.46, "isotope": "33S", "quadrupole_coupling_size_MHz": 6.33, "highest_NQR_line_MHz": 3.28}}}, "structure": {"cell": {"a": 3.85, "b": 14.111, "c": 10.045}, "sites": [["Ni", "4c", 0, 0.4703, 0.25], ["In", "4c", 0, 0.7474, 0.25], ["Pa", "4a", 0, 0, 0], ["S", "4c", 0, 0.0603, 0.25], ["S", "8f", 0, 0.3761, 0.0688]], "relaxed_in": "r²SCAN", "starting_structure": "a calculated one from the Alexandria database"}, "ground_state": {"method": "r²SCAN", "program": "our DFT code", "energy_above_hull_meV_per_atom": 36, "magnetic_order": "none"}, "notes_on_the_results": {"notes": ["In 10²¹ V/m², Vzz comes out as +20.2 (asymmetry 0.16) at Pa. That isn't given as a value, since the f shell may be partly filled, and this calculation can't be relied on for which of its orbitals are filled.", "By Löwdin's projections, In's p orbital along the axis of Vzz holds 0.27 electrons, and the two across it 0.31 each on average. These counts move charge from anions to cations, so they compare only between sites with like neighbours, and to about 0.03 electron. In our tests an imbalance of under 0.2 electron followed the gradient poorly.", "Where the asymmetry is near 1, Vzz's sign and axis say little.", "The remaining notes are on the crystal's structure and ground state.", "At its size, the gap in r²SCAN is typically 20 to 40% too narrow, by our tests, and can be under half the real one."]}, "run_times": {"this_property": ["Our DFT code, r²SCAN single point with electric field gradients (12 atoms, 144 k-points): 52 s on 4 vCPUs (Intel Xeon).", "Our DFT code, r²SCAN single point (12 atoms, 144 k-points): 51 s on 4 vCPUs (Intel Xeon).", "Together these used 6.9 vCPU-minutes."]}}